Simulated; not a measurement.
{"material": "amorphous Si₇₁P₁₅Al₁₄ oxide", "nominal_atomic_percent": {"Al": 4.66, "O": 66.72, "P": 4.99, "Si": 23.63}, "how_its_cells_were_made": "The learned potential PET-MAD-S 1.6 cooled 6 melts of about 102 atoms (starting temperature 4300 to 4500 K) at 94 to 99 K/ps, with its pressure corrected to DFT's, to 45% of their starting temperature, and then to 300 K in a few ps. VASP, in r²SCAN+rVV10 without spin, then relaxed each glass's atoms and volume at 0 K. Springs kept the hot anions from pairing. So fast a quench leaves more disorder than a real glass has, and the composition may really crystallise or unmix.", "cell": "Number 4 of 6. One cell's values scatter about the glass's.", "atoms_in_the_cell": {"Al": 5, "O": 68, "P": 5, "Si": 24}, "structure": {"method": "A learned potential's quench, last relaxed in r²SCAN+rVV10 by our DFT code.", "cubic_cell_side_angstrom": 11.397, "positions_angstrom": {"Al": [[4.58, 8.26, 1.12], [3.24, 10.29, 2.24], [9.82, 9.6, 6.73], [7.37, 1.09, 2.56], [1.23, 9.59, 8.14]], "O": [[8.81, 2.39, 2.45], [2.23, 5.49, 8.09], [9.1, 5.06, 9.54], [10.65, 3.92, 6.34], [10.58, 5.99, 4.31], [3.09, 5.57, 3.43], [11.33, 2.48, 1.93], [1.12, 6.71, 2.36], [5.77, 7.25, 0.43], [6.19, 11.17, 2.81], [5.79, 2.9, 6.82], [7.3, 5.11, 11.34], [10.73, 0.09, 0.89], [3.61, 0.48, 2.62], [10.59, 1.23, 3.86], [7.08, 8.74, 2.47], [3.79, 0.31, 10.43], [9.87, 2.45, 8.42], [0.83, 5.84, 5.99], [4.73, 1.55, 4.79], [8.09, 9.84, 6.8], [10.36, 3.74, 3.87], [10.89, 9.78, 8.02], [3.32, 1.88, 7.0], [1.49, 8.01, 7.41], [9.04, 7.39, 1.33], [3.34, 7.11, 1.46], [7.18, 5.2, 7.24], [6.99, 6.04, 2.34], [8.62, 2.85, 10.76], [6.15, 9.54, 4.87], [11.27, 6.19, 8.5], [10.0, 7.37, 10.45], [1.74, 9.42, 2.56], [4.86, 9.34, 9.88], [10.88, 8.34, 3.48], [5.94, 2.17, 2.51], [6.99, 7.54, 6.22], [4.6, 9.12, 2.73], [4.95, 4.75, 1.03], [9.19, 9.52, 11.39], [3.57, 5.49, 10.35], [6.77, 3.64, 9.21], [3.79, 3.94, 5.44], [1.75, 1.14, 0.43], [4.73, 4.85, 8.11], [6.49, 7.36, 8.82], [8.65, 7.39, 3.94], [3.44, 2.99, 3.03], [1.98, 1.7, 9.2], [1.32, 3.97, 4.39], [8.21, 0.54, 4.2], [11.26, 8.45, 0.89], [3.49, 2.91, 11.06], [2.02, 11.01, 7.44], [8.89, 7.14, 8.02], [9.5, 1.57, 6.09], [11.09, 2.22, 10.73], [2.12, 9.64, 9.72], [9.27, 0.42, 10.14], [2.32, 4.86, 1.13], [5.5, 9.33, 7.37], [3.59, 9.65, 0.57], [8.08, 0.23, 1.16], [3.96, 7.36, 8.5], [0.64, 1.81, 6.97], [10.16, 10.68, 5.31], [10.14, 8.03, 5.83]], "P": [[10.2, 2.54, 3.01], [2.5, 6.06, 2.1], [9.54, 0.59, 4.88], [9.86, 8.2, 0.3], [10.11, 7.42, 4.47]], "Si": [[6.06, 9.71, 3.3], [1.1, 6.47, 7.44], [7.92, 4.18, 10.21], [9.25, 11.18, 0.24], [3.49, 10.1, 10.37], [10.58, 2.45, 6.98], [3.63, 5.81, 8.75], [2.89, 4.03, 4.11], [0.19, 1.45, 0.66], [9.7, 1.97, 9.94], [2.0, 1.18, 7.64], [0.65, 8.31, 2.35], [4.41, 2.53, 6.03], [9.84, 6.41, 9.08], [2.75, 1.53, 10.59], [4.54, 1.72, 3.16], [6.73, 9.16, 6.31], [6.21, 5.77, 0.91], [5.21, 8.37, 8.64], [6.12, 4.12, 7.82], [7.88, 7.37, 2.52], [0.01, 4.7, 5.09], [7.38, 6.77, 7.57], [3.63, 4.43, 0.14]]}}, "density": {"method": "The volume that VASP's r²SCAN+rVV10 gave after the learned potential's quench.", "known_error": "It was 4% from the measured density (root mean square) in 45 oxide glasses and dense films.", "g_per_cm3": 2.3}, "thermal_conductivity": {"method": "Calculated by the harmonic theory of Allen and Feldman, in r²SCAN+rVV10 without spin, by our plane-wave PAW DFT code. That relaxed the cell's atoms again at its volume, to 0.003 eV/Å, and found its force constants by perturbation theory, at 500 eV and Γ. They were interpolated to 4×4×4 wavevectors, with the long-ranged forces of the Born charges. A mode's diffusivity sums its couplings to the others by the heat flux, and we gave that sum's delta function a Gaussian's standard deviation of 1.5 meV, which is four spacings of the lower half of the modes. The modes have Bose–Einstein statistics, and the structure is frozen at every temperature. Anharmonicity, the long free paths of sound waves, any electrons' heat and a film's interfaces are left out.", "known_error": "It usually reads low, and it failed its check on films. For about 55 bulk oxide glasses at room temperature, it gave a median 0.8 of the measured value, and 0.65 to 1.1 for eight in ten. About a quarter of those were measured as diffusivities, which we multiplied by our own heat capacities. For 19 oxide and nitride films the median was 0.8 too, but that range was 0.5 to 1.6, and it predicted the changes between one laboratory's films no better than assuming none. In–Zn and In–Ga–Zn oxides read 0.45 to 0.75, and no oxide of Hf or Zr could be checked. Other temperatures are nearly unchecked, and the cold values can be much lower still, as Si₃N₄'s was at 100 K.", "at_300_k_w_per_m_k": 0.951, "along_x_y_and_z_at_300_k_w_per_m_k": [0.998, 0.94, 0.916], "by_temperature_w_per_m_k": {"100 K": 0.479, "150 K": 0.663, "200 K": 0.791, "250 K": 0.882, "300 K": 0.951, "400 K": 1.05, "500 K": 1.11, "600 K": 1.15}}, "dielectric_response": {"method": "Perturbation theory in r²SCAN+rVV10 by our DFT code, on a shifted 2×2×2 mesh, with the ions' part from the harmonic modes at Γ. One soft mode can dominate that part in a cell.", "known_error": "These weren't themselves checked against measurements. In 356 oxide cells both constants were a median 2% above those of a method in VASP, whose static constant erred by about 25% against measured oxides. That one was 1.6 to 1.8 times too high for five of nine films with much La or Zr, and only 0.4 to 0.6 of the four highest measured constants, those of Nb₂O₅, SrTa₂O₆, LaLuO₃ and a bismuth borate.", "electronic_dielectric_constant": 2.2, "static_dielectric_constant": 4.18, "mean_born_charges_e": {"Al": 2.75, "O": -1.61, "P": 3.55, "Si": 3.24}}, "run_times": ["r²SCAN+rVV10 relaxation, perturbation theory with a field and Allen–Feldman sums in our DFT code (102 atoms): 411 s on 16 vCPUs (AMD EPYC)."]}